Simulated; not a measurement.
{"formula": "Hf2Ru5GaSi2", "space_group": "P4/mbm", "property": "optical response and colour of a metal", "method": {"name": "r²SCAN", "program": "dft", "known_error": "In our tests on 21 metals, its reflectance near 633 nm missed the measured one by 4 percentage points in the median, but by 19 to 28 in copper, TiN and AuAl₂, and in an earlier test by 38 in VN."}, "notes": ["The spectrum is that of independent particles, without local fields or spin–orbit coupling. The free electrons' damping isn't calculated, but taken as 0.1 eV. The transitions between bands are smeared by 0.1 eV, and their lifetimes, which would smooth peaks and dips, are left out.", "A reflectance is a flat surface's at normal incidence, and the colour is that of its mirror reflection in daylight. They and ε are means over polarisations. The film is free-standing and has that mean ε, and the sunlight is AM1.5G. The sphere is far smaller than the wavelength, and a value for a range is a mean over photon energy.", "The lowest plasmon is taken as the first energy at which ε₁ rises through zero with an ε₂ under 2, or under 5 if that zero is sharp. The strongest peak of energy loss can lie far higher. Over 8 eV ε₁ often grazes zero, so the plasmon can be many eV wide, and another zero could have counted. Its energy hasn't been tested against measurement."], "structure": {"cell": {"a": 9.656, "c": 3.177}, "sites": [["Hf", "4g", 0.1735, 0.6735, 0], ["Ru", "2c", 0, 0.5, 0.5], ["Ru", "8j", 0.0675, 0.2064, 0.5], ["Ga", "2a", 0, 0, 0], ["Si", "4g", 0.3718, 0.8718, 0]], "relaxed_in": "r²SCAN", "starting_structure": "a calculated one from the Alexandria database"}, "values": {"unscreened_plasma_energy_of_free_electrons_eV": 2.65, "least_unscreened_plasma_energy_over_polarisations_eV": 1.79, "polarisation_of_plasmon_and_onset": "along c", "lowest_plasmon_eV": 21.3, "interband_onset_eV": null, "reflectance_percent": {"450 nm": 49, "550 nm": 49, "633 nm": 49, "650 nm": 49}, "permittivity_at_633_nm": {"ε1": 14, "ε2": 20}, "interband_ε2": {"0.5 eV": 30, "0.75 eV": 8.6, "1 eV": 7.5, "1.25 eV": 13, "1.5 eV": 19, "2 eV": 20, "3 eV": 20, "5 eV": 12}, "colour_CIELAB": {"L*": 75, "a*": 1, "b*": 0, "C*": 1}, "sunlight_absorbed_by_an_opaque_piece_percent": 51, "daylight_through_a_10_nm_film_percent": 21, "width_of_hyperbolic_range_eV": 0.0, "absorption_of_a_small_sphere_in_water_um2_per_um3": {"400 to 700 nm": 8.9, "700 to 1350 nm": 3.0}, "mean_interband_ε2_from_800_to_2500_nm": 13}, "ground_state": {"method": "r²SCAN", "program": "dft", "energy_above_hull_meV_per_atom": 0, "magnetic_order": "none"}, "notes_on_the_results": {"notes": ["The free electrons' plasma energy is 2.65 eV (1.8 across c and 3.8 along c). The plasmon is given for light polarised along c, where the crystal conducts best. That polarisation's ε₁ first rises through zero at 0.85 eV, but with an ε₂ of 5.7 that is too damped to count as a plasmon. The lowest zero that is sharp, or has little loss, is the plasmon at 21.30 eV.", "Up to 8 eV, the mean ε₂ of the transitions between bands has a local peak of 21 at 1.7 eV. For light polarised along c, the ε₂ of the transitions between bands is already over 1 at 0.3 eV, the lowest energy that is looked at, so no onset is given. A clear window, in which it stays under 1 just above the plasmon, is looked for only where the plasmon lies under 5 eV.", "At 633 nm, depending on the polarisation, it reflects 51% across c and 45% along c, a contrast of 6 points.", "Between 0.5 and 5 eV, a small sphere of it in water absorbs with its most prominent peak at 0.81 eV, where its cross-section for each volume is 6.8 μm² per μm³ and ε is −3.4 + 6.2i for the polarisation that absorbs most. By 5 eV that cross-section has risen further, to 42. The sphere's plasmon needs ε₁ near −3.5 and a small ε₂.", "From 6.97 eV to 8 eV, the highest that is looked at, ε₁ is negative for one polarisation and positive for another, and that is the widest of several such stretches. But to count as hyperbolic it has to be larger in size than ε₂ in both, and no such range is 0.05 eV wide. Within that stretch it comes nearest at 7.48 eV, where ε is 1.2 + 6.5i across c and −1.8 + 6.6i along c."]}, "run_times": {"this_property": ["r²SCAN single point with independent-particle optics (20 atoms, 224 k-points, 112-point k-mesh for the optics, 315 bands, k·p interpolation between the k-points): 4.3 min on 4 vCPUs (Intel Xeon)."]}}